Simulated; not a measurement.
{"material": "amorphous Zr₀.₆Hf₀.₄O₂ on GaP", "family": "amorphous insulators on silicon, germanium and other cubic channels", "design": {"channel": "GaP", "host": "Zr", "guest": "Hf", "share": 0.4, "nitrogen": 0}, "what": "one periodic stack of amorphous Zr₀.₆Hf₀.₄O₂ and GaP(001), with two interfaces", "formula": "Ga48Hf16Zr24O92P40", "method": "A stack is periodic, with two abrupt interfaces on GaP(001), and has no native oxide, interlayer, hydrogen or fixed charge. Both of the channel's faces end in Ga. The insulator has just enough extra anions to take the electrons of the faces' cut bonds. The insulator was melted and quenched between the faces by the learned potential PET-MAD, with every mass set to 25 u, under restraints that keep the channel whole, its back bonds free of anions, the anions apart and the film unpolarised. Then r²SCAN relaxed it for up to about eight steps at one k-point, with the channel's inner planes held, and lined up the two sides by the potentials at their atoms. The insulator's edges are medians over 6 cells of the glass alone, which PET-MAD quenched and r²SCAN relaxed. They are from PBE0 with 1/ε∞ of exact exchange, in one snapshot of PET-MAD's zero-point and 300 K vibrations. The channel's edges are HSE06's at r²SCAN's lattice, with the valence edge raised as spin–orbit coupling raises r²SCAN's. The code is our DFT code, but for the channel's lattice and spin–orbit shift and the glass's ε∞, which are VASP's.", "check_against_measurements": {"summary": "This method failed its check, against internal photoemission from one group on 12 channels and photoemission from seven groups on silicon. Between channels, a change in the insulator's conduction edge over the channel's valence edge was 0.68 eV off (root mean square), where 0.5 was allowed and predicting no change gives 0.70. A change of insulator was 0.69 eV off for electrons, against 0.64, and 0.87 for holes, against 0.92. Without silica, both were about twice as far off as predicting no change. Against internal photoemission, the conduction edges of insulators other than silica lay 0.5 eV too low on silicon, on average, and 0.5 eV too high on germanium. Barriers for holes were 0.7 eV too high on average, and Al₂O₃'s and HfO₂'s on silicon 0.9 to 2.3 eV too high. Nine of the alloy channels weren't compared, SiGe among them. The channel's gap, which the barrier for electrons subtracts, is unchecked, as are the density, the permittivity and the bonds.", "properties": {}}, "caveats": ["The potential feels no long-range field, and it sets where the ions near the interface end up, and so the interface's dipole. Melting eight pairs again in r²SCAN moved their mean barriers by up to 0.7 eV, and the standard errors leave that out.", "A stack has a gap if r²SCAN gives it over 0.3 eV at its one k-point. The others are averaged in, and the mean is unsound if they are the majority.", "By our own rule, a cell is partly crystallised if its cations' strongest Bragg peak is over half a perfect crystal's. Glassy ones have 0.15 to 0.4 of it, and some lie between.", "The hybrid's gaps of these glasses can miss those of real films by about 2 eV either way. Silica's is 9.9 eV against a measured 8.9 (Afanas'ev and Stesmans, 2000)."], "this_stack": {"electron_barrier_ev": 0.978, "hole_barrier_ev": 2.419, "r2scan_gap_at_one_k_point_ev": 2.376}, "mean_of_all_stacks": {"electron_barrier_ev": 1.153, "hole_barrier_ev": 2.243, "percent_with_a_gap": 100.0}, "partly_crystallised": false, "strongest_bragg_peak_of_the_cations": 0.395, "mean_atom_of_the_channel_faces": {"bonds_to_insulator_anions": 2.062, "bonds_to_insulator_cations": 0.0, "bonds_along_the_face": 0.0, "share_with_under_four_bonds": 0.0}, "largest_force_left_ev_angstrom": 0.062, "quench_ps": 13.8, "structure_from_learned_potential": {"lattice_angstrom": [[10.9, 0.0, 0.0], [0.0, 10.9, 0.0], [0.0, 0.0, 30.359]], "sites_fractional": [["Ga", 0.9976, 0.0002, 0.4459], ["Ga", 0.2794, 0.2802, 0.4507], ["Ga", 0.0269, 0.5293, 0.456], ["Ga", 0.2442, 0.73, 0.4497], ["Ga", 0.532, 0.0308, 0.446], ["Ga", 0.7562, 0.2438, 0.4402], ["Ga", 0.5002, 0.4998, 0.4517], ["Ga", 0.7819, 0.7684, 0.4435], ["P", 0.1281, 0.3817, 0.4088], ["P", 0.3809, 0.1337, 0.4057], ["P", 0.1345, 0.8763, 0.406], ["P", 0.3765, 0.6186, 0.4038], ["P", 0.6279, 0.3806, 0.4041], ["P", 0.884, 0.1237, 0.3985], ["P", 0.6272, 0.8743, 0.4053], ["P", 0.8871, 0.6219, 0.4044], ["Ga", 0.0074, 0.2571, 0.3592], ["Ga", 0.2539, 0.0031, 0.3603], ["Ga", 0.0062, 0.7544, 0.3594], ["Ga", 0.2502, 0.4994, 0.3593], ["Ga", 0.5041, 0.2555, 0.3587], ["Ga", 0.7509, 0.9979, 0.3579], ["Ga", 0.4985, 0.7488, 0.3602], ["Ga", 0.7533, 0.5027, 0.3594], ["P", 0.125, 0.125, 0.3142], ["P", 0.375, 0.375, 0.3142], ["P", 0.125, 0.625, 0.3142], ["P", 0.375, 0.875, 0.3142], ["P", 0.625, 0.125, 0.3142], ["P", 0.875, 0.375, 0.3142], ["P", 0.625, 0.625, 0.3142], ["P", 0.875, 0.875, 0.3142], ["Ga", 0.0, 0.0, 0.2693], ["Ga", 0.25, 0.25, 0.2693], ["Ga", 0.0, 0.5, 0.2693], ["Ga", 0.25, 0.75, 0.2693], ["Ga", 0.5, 0.0, 0.2693], ["Ga", 0.75, 0.25, 0.2693], ["Ga", 0.5, 0.5, 0.2693], ["Ga", 0.75, 0.75, 0.2693], ["P", 0.125, 0.375, 0.2244], ["P", 0.375, 0.125, 0.2244], ["P", 0.125, 0.875, 0.2244], ["P", 0.375, 0.625, 0.2244], ["P", 0.625, 0.375, 0.2244], ["P", 0.875, 0.125, 0.2244], ["P", 0.625, 0.875, 0.2244], ["P", 0.875, 0.625, 0.2244], ["Ga", 0.0, 0.25, 0.1795], ["Ga", 0.25, 0.0, 0.1795], ["Ga", 0.0, 0.75, 0.1795], ["Ga", 0.25, 0.5, 0.1795], ["Ga", 0.5, 0.25, 0.1795], ["Ga", 0.75, 0.0, 0.1795], ["Ga", 0.5, 0.75, 0.1795], ["Ga", 0.75, 0.5, 0.1795], ["P", 0.125, 0.125, 0.1346], ["P", 0.375, 0.375, 0.1346], ["P", 0.125, 0.625, 0.1346], ["P", 0.375, 0.875, 0.1346], ["P", 0.625, 0.125, 0.1346], ["P", 0.875, 0.375, 0.1346], ["P", 0.625, 0.625, 0.1346], ["P", 0.875, 0.875, 0.1346], ["Ga", 0.0032, 0.9954, 0.0887], ["Ga", 0.2567, 0.2482, 0.0878], ["Ga", 0.0001, 0.4994, 0.0904], ["Ga", 0.2537, 0.7484, 0.0861], ["Ga", 0.5043, 0.9963, 0.0862], ["Ga", 0.7529, 0.2478, 0.089], ["Ga", 0.4944, 0.496, 0.0866], ["Ga", 0.7444, 0.7576, 0.091], ["P", 0.1256, 0.3743, 0.0452], ["P", 0.3832, 0.123, 0.0399], ["P", 0.1322, 0.8759, 0.0407], ["P", 0.3725, 0.6179, 0.0333], ["P", 0.6235, 0.3682, 0.0441], ["P", 0.8714, 0.1119, 0.044], ["P", 0.6308, 0.87, 0.0383], ["P", 0.8745, 0.6357, 0.0519], ["Ga", 0.0176, 0.2206, 0.006], ["Ga", 0.2503, 0.0087, 0.9932], ["Ga", 0.9935, 0.7491, 0.002], ["Ga", 0.2086, 0.513, 0.9915], ["Ga", 0.5333, 0.2223, 0.9943], ["Ga", 0.774, 0.9824, 0.9871], ["Ga", 0.5332, 0.7175, 0.9921], ["Ga", 0.7413, 0.5187, 0.0099], ["O", 0.4095, 0.5498, 0.6678], ["O", 0.3027, 0.1091, 0.8233], ["O", 0.3712, 0.0483, 0.7367], ["O", 0.6227, 0.0887, 0.9663], ["Hf", 0.0497, 0.7306, 0.8359], ["O", 0.0158, 0.2541, 0.5743], ["O", 0.0402, 0.0001, 0.5976], ["O", 0.176, 0.5183, 0.7119], ["O", 0.7549, 0.3719, 0.6468], ["O", 0.3252, 0.9318, 0.9448], ["O", 0.0311, 0.5749, 0.8742], ["Zr", 0.4204, 0.9003, 0.6968], ["Zr", 0.314, 0.4101, 0.6881], ["O", 0.0769, 0.0693, 0.8829], ["Zr", 0.4702, 0.6442, 0.6182], ["O", 0.9597, 0.4916, 0.6019], ["Hf", 0.6296, 0.1097, 0.5388], ["Zr", 0.1742, 0.8577, 0.6064], ["O", 0.4337, 0.9257, 0.8648], ["Hf", 0.9378, 0.9302, 0.9001], ["O", 0.0266, 0.0276, 0.5059], ["Hf", 0.2441, 0.9684, 0.8772], ["O", 0.9942, 0.8949, 0.813], ["O", 0.9464, 0.4025, 0.6996], ["Hf", 0.4303, 0.9904, 0.7994], ["O", 0.2405, 0.3043, 0.8601], ["O", 0.5545, 0.1215, 0.884], ["O", 0.867, 0.2972, 0.4802], ["O", 0.8014, 0.7656, 0.5827], ["O", 0.8977, 0.8463, 0.9643], ["O", 0.7316, 0.4587, 0.5502], ["O", 0.708, 0.5865, 0.7222], ["O", 0.8744, 0.8985, 0.4657], ["O", 0.56, 0.7597, 0.5634], ["O", 0.7537, 0.9798, 0.5535], ["O", 0.7429, 0.237, 0.5663], ["O", 0.1874, 0.3457, 0.6484], ["Zr", 0.9743, 0.4744, 0.9375], ["Zr", 0.3034, 0.7258, 0.7795], ["O", 0.2879, 0.7684, 0.7095], ["O", 0.786, 0.9443, 0.6512], ["Zr", 0.6328, 0.3757, 0.5981], ["O", 0.2224, 0.4792, 0.5594], ["O", 0.23, 0.6549, 0.8391], ["Hf", 0.7984, 0.538, 0.67], ["O", 0.6696, 0.6279, 0.9703], ["O", 0.0141, 0.3543, 0.8762], ["O", 0.9146, 0.3745, 0.7818], ["O", 0.1374, 0.6353, 0.4815], ["Zr", 0.5144, 0.5211, 0.8372], ["Zr", 0.5015, 0.1871, 0.72], ["O", 0.4624, 0.839, 0.7614], ["O", 0.1102, 0.6894, 0.7667], ["O", 0.0706, 0.6139, 0.974], ["O", 0.873, 0.7701, 0.8753], ["O", 0.435, 0.5913, 0.7868], ["Zr", 0.4222, 0.2654, 0.8884], ["Zr", 0.9502, 0.9988, 0.6631], ["Hf", 0.666, 0.2747, 0.7984], ["Hf", 0.67, 0.8764, 0.6092], ["Hf", 0.7149, 0.7124, 0.9073], ["Zr", 0.1198, 0.6958, 0.6903], ["O", 0.9748, 0.5013, 0.5145], ["O", 0.8109, 0.5371, 0.8997], ["O", 0.8081, 0.1588, 0.7808], ["Hf", 0.5112, 0.9496, 0.923], ["O", 0.6959, 0.9065, 0.9156], ["O", 0.7418, 0.8328, 0.7749], ["O", 0.8626, 0.0689, 0.9409], ["O", 0.8075, 0.7209, 0.5024], ["O", 0.6391, 0.3002, 0.7345], ["Hf", 0.0241, 0.5091, 0.7542], ["O", 0.632, 0.6711, 0.8496], ["O", 0.3876, 0.4797, 0.8811], ["O", 0.2581, 0.9687, 0.5562], ["O", 0.5314, 0.9996, 0.5861], ["O", 0.5052, 0.3288, 0.8295], ["Hf", 0.4146, 0.116, 0.6208], ["Zr", 0.9007, 0.8706, 0.5339], ["Zr", 0.6876, 0.6362, 0.5413], ["O", 0.0979, 0.2102, 0.7556], ["O", 0.082, 0.8689, 0.6678], ["O", 0.4954, 0.0029, 0.5041], ["Zr", 0.2359, 0.2612, 0.7917], ["O", 0.5608, 0.1171, 0.7838], ["Zr", 0.9284, 0.2256, 0.7357], ["O", 0.3526, 0.7929, 0.4881], ["O", 0.475, 0.4778, 0.5785], ["O", 0.3969, 0.3839, 0.4816], ["O", 0.9556, 0.1833, 0.6666], ["Zr", 0.0156, 0.34, 0.6373], ["O", 0.2787, 0.2041, 0.5865], ["O", 0.5909, 0.5934, 0.4885], ["O", 0.1551, 0.4387, 0.7986], ["O", 0.8554, 0.4351, 0.9813], ["O", 0.3581, 0.3087, 0.7434], ["O", 0.5385, 0.8003, 0.6524], ["O", 0.2628, 0.8801, 0.8125], ["O", 0.3114, 0.972, 0.6438], ["Zr", 0.8733, 0.4438, 0.8456], ["O", 0.2235, 0.2326, 0.5055], ["Zr", 0.1351, 0.116, 0.5505], ["O", 0.692, 0.4699, 0.8097], ["Hf", 0.1975, 0.4876, 0.8661], ["O", 0.1376, 0.126, 0.9749], ["O", 0.6507, 0.1421, 0.4722], ["Zr", 0.7287, 0.6552, 0.7822], ["O", 0.1842, 0.4361, 0.9352], ["O", 0.3365, 0.7561, 0.59], ["O", 0.1085, 0.8408, 0.8893], ["O", 0.9473, 0.6316, 0.6997], ["O", 0.661, 0.5807, 0.6212], ["Hf", 0.0823, 0.5907, 0.5617], ["Zr", 0.8839, 0.3498, 0.5396], ["O", 0.5307, 0.0545, 0.6735], ["Zr", 0.3441, 0.352, 0.5484], ["O", 0.302, 0.1369, 0.9104], ["Hf", 0.1277, 0.223, 0.9123], ["O", 0.9926, 0.287, 0.9513], ["O", 0.822, 0.0271, 0.8558], ["O", 0.9042, 0.6088, 0.8001], ["O", 0.9291, 0.0243, 0.7291], ["O", 0.0574, 0.7785, 0.5546], ["O", 0.1377, 0.6677, 0.6248], ["O", 0.4894, 0.3088, 0.9455], ["Zr", 0.8508, 0.9722, 0.7894], ["O", 0.4394, 0.2724, 0.6596], ["Hf", 0.41, 0.8681, 0.5399], ["O", 0.5085, 0.2363, 0.5701], ["Zr", 0.734, 0.1345, 0.899], ["O", 0.5213, 0.7665, 0.9336], ["O", 0.763, 0.2857, 0.8611]]}, "structure_after_r2scan": {"lattice_angstrom": [[10.9, 0.0, 0.0], [0.0, 10.9, 0.0], [0.0, 0.0, 30.359]], "sites_fractional": [["Ga", 0.9924, 0.0004, 0.448], ["Ga", 0.272, 0.2773, 0.452], ["Ga", 0.0256, 0.5312, 0.4556], ["Ga", 0.2402, 0.7318, 0.4499], ["Ga", 0.5263, 0.0307, 0.448], ["Ga", 0.7502, 0.2417, 0.4418], ["Ga", 0.4906, 0.495, 0.4507], ["Ga", 0.7777, 0.7707, 0.4438], ["P", 0.1253, 0.3816, 0.4089], ["P", 0.3769, 0.1329, 0.4066], ["P", 0.1298, 0.8778, 0.4069], ["P", 0.372, 0.6198, 0.4037], ["P", 0.6243, 0.379, 0.4045], ["P", 0.8803, 0.1236, 0.3997], ["P", 0.6232, 0.8763, 0.4059], ["P", 0.8843, 0.6238, 0.4048], ["Ga", 0.005, 0.2556, 0.3594], ["Ga", 0.2521, 0.0017, 0.3605], ["Ga", 0.0045, 0.754, 0.3595], ["Ga", 0.2483, 0.4982, 0.3592], ["Ga", 0.5017, 0.2534, 0.359], ["Ga", 0.7495, 0.9974, 0.3582], ["Ga", 0.4976, 0.7483, 0.3601], ["Ga", 0.752, 0.5016, 0.3597], ["P", 0.125, 0.125, 0.3142], ["P", 0.375, 0.375, 0.3142], ["P", 0.125, 0.625, 0.3142], ["P", 0.375, 0.875, 0.3142], ["P", 0.625, 0.125, 0.3142], ["P", 0.875, 0.375, 0.3142], ["P", 0.625, 0.625, 0.3142], ["P", 0.875, 0.875, 0.3142], ["Ga", 0.0, 0.0, 0.2693], ["Ga", 0.25, 0.25, 0.2693], ["Ga", 0.0, 0.5, 0.2693], ["Ga", 0.25, 0.75, 0.2693], ["Ga", 0.5, 0.0, 0.2693], ["Ga", 0.75, 0.25, 0.2693], ["Ga", 0.5, 0.5, 0.2693], ["Ga", 0.75, 0.75, 0.2693], ["P", 0.125, 0.375, 0.2244], ["P", 0.375, 0.125, 0.2244], ["P", 0.125, 0.875, 0.2244], ["P", 0.375, 0.625, 0.2244], ["P", 0.625, 0.375, 0.2244], ["P", 0.875, 0.125, 0.2244], ["P", 0.625, 0.875, 0.2244], ["P", 0.875, 0.625, 0.2244], ["Ga", 0.0, 0.25, 0.1795], ["Ga", 0.25, 0.0, 0.1795], ["Ga", 0.0, 0.75, 0.1795], ["Ga", 0.25, 0.5, 0.1795], ["Ga", 0.5, 0.25, 0.1795], ["Ga", 0.75, 0.0, 0.1795], ["Ga", 0.5, 0.75, 0.1795], ["Ga", 0.75, 0.5, 0.1795], ["P", 0.125, 0.125, 0.1346], ["P", 0.375, 0.375, 0.1346], ["P", 0.125, 0.625, 0.1346], ["P", 0.375, 0.875, 0.1346], ["P", 0.625, 0.125, 0.1346], ["P", 0.875, 0.375, 0.1346], ["P", 0.625, 0.625, 0.1346], ["P", 0.875, 0.875, 0.1346], ["Ga", 0.0014, 0.9963, 0.0894], ["Ga", 0.2544, 0.2493, 0.0885], ["Ga", 0.9984, 0.501, 0.0911], ["Ga", 0.2518, 0.7486, 0.0864], ["Ga", 0.5017, 0.9979, 0.0871], ["Ga", 0.7499, 0.2496, 0.0898], ["Ga", 0.4918, 0.4973, 0.0872], ["Ga", 0.7417, 0.7601, 0.0919], ["P", 0.1218, 0.3744, 0.0463], ["P", 0.3775, 0.1223, 0.0414], ["P", 0.1265, 0.8752, 0.0416], ["P", 0.3661, 0.6165, 0.0347], ["P", 0.6183, 0.3677, 0.0451], ["P", 0.8659, 0.1118, 0.0458], ["P", 0.6256, 0.8714, 0.0396], ["P", 0.871, 0.6374, 0.0535], ["Ga", 0.0096, 0.2236, 0.0086], ["Ga", 0.241, 0.0105, 0.995], ["Ga", 0.9863, 0.7497, 0.0028], ["Ga", 0.2005, 0.5123, 0.9925], ["Ga", 0.5246, 0.2225, 0.996], ["Ga", 0.7668, 0.9836, 0.9902], ["Ga", 0.5234, 0.7196, 0.9948], ["Ga", 0.7339, 0.5223, 0.0128], ["O", 0.3692, 0.541, 0.6633], ["O", 0.2759, 0.1022, 0.8247], ["O", 0.3493, 0.0453, 0.7384], ["O", 0.6108, 0.088, 0.9683], ["Hf", 0.0331, 0.7274, 0.8391], ["O", 0.9944, 0.2496, 0.576], ["O", 0.0217, 0.9992, 0.5999], ["O", 0.1502, 0.5157, 0.7141], ["O", 0.7595, 0.3725, 0.6443], ["O", 0.3121, 0.931, 0.9464], ["O", 0.0171, 0.5742, 0.8784], ["Zr", 0.4, 0.8965, 0.6982], ["Zr", 0.2809, 0.4011, 0.6885], ["O", 0.0627, 0.0657, 0.8865], ["Zr", 0.4487, 0.6401, 0.619], ["O", 0.959, 0.4868, 0.5979], ["Hf", 0.6168, 0.111, 0.5413], ["Zr", 0.1559, 0.8583, 0.6085], ["O", 0.4193, 0.9287, 0.8666], ["Hf", 0.923, 0.9291, 0.9013], ["O", 0.0178, 0.0301, 0.508], ["Hf", 0.2283, 0.9646, 0.8799], ["O", 0.9774, 0.8945, 0.8183], ["O", 0.9209, 0.4035, 0.704], ["Hf", 0.4075, 0.988, 0.8007], ["O", 0.2242, 0.3021, 0.8619], ["O", 0.5381, 0.1236, 0.8873], ["O", 0.8607, 0.3033, 0.4802], ["O", 0.7811, 0.7641, 0.5836], ["O", 0.8869, 0.8471, 0.9664], ["O", 0.7296, 0.472, 0.554], ["O", 0.684, 0.581, 0.7307], ["O", 0.8693, 0.8989, 0.4679], ["O", 0.5418, 0.7586, 0.5652], ["O", 0.7407, 0.9832, 0.5577], ["O", 0.7285, 0.2465, 0.5635], ["O", 0.1472, 0.3288, 0.6548], ["Zr", 0.9632, 0.4732, 0.9403], ["Zr", 0.2836, 0.7219, 0.7808], ["O", 0.2661, 0.7652, 0.7114], ["O", 0.7662, 0.9346, 0.6552], ["Zr", 0.6265, 0.3811, 0.5982], ["O", 0.2202, 0.4804, 0.5621], ["O", 0.2124, 0.6512, 0.8407], ["Hf", 0.7724, 0.5359, 0.6784], ["O", 0.6616, 0.6319, 0.9736], ["O", 0.9973, 0.3523, 0.879], ["O", 0.8906, 0.3714, 0.7852], ["O", 0.1373, 0.6346, 0.4824], ["Zr", 0.4946, 0.52, 0.8399], ["Zr", 0.4771, 0.1858, 0.7222], ["O", 0.4414, 0.8368, 0.7629], ["O", 0.0882, 0.6861, 0.7691], ["O", 0.0634, 0.6128, 0.9759], ["O", 0.8565, 0.7675, 0.8782], ["O", 0.4156, 0.5903, 0.7895], ["Zr", 0.407, 0.2665, 0.8919], ["Zr", 0.9294, 0.9962, 0.6655], ["Hf", 0.6449, 0.2744, 0.8002], ["Hf", 0.6524, 0.874, 0.6109], ["Hf", 0.6996, 0.7123, 0.9105], ["Zr", 0.097, 0.6934, 0.6917], ["O", 0.9727, 0.5029, 0.5134], ["O", 0.7953, 0.5342, 0.9034], ["O", 0.7838, 0.1548, 0.7826], ["Hf", 0.4971, 0.9504, 0.9249], ["O", 0.6802, 0.9067, 0.916], ["O", 0.723, 0.8339, 0.7799], ["O", 0.8488, 0.0673, 0.9427], ["O", 0.7928, 0.7247, 0.503], ["O", 0.618, 0.2985, 0.7361], ["Hf", 0.0035, 0.5055, 0.7579], ["O", 0.614, 0.6694, 0.8531], ["O", 0.3699, 0.478, 0.8843], ["O", 0.2454, 0.9735, 0.5598], ["O", 0.5157, 1.0, 0.5885], ["O", 0.4855, 0.3285, 0.8321], ["Hf", 0.3949, 0.1147, 0.6226], ["Zr", 0.8867, 0.8718, 0.5362], ["Zr", 0.6689, 0.64, 0.5395], ["O", 0.0739, 0.2114, 0.7583], ["O", 0.0633, 0.8679, 0.67], ["O", 0.4862, 0.0036, 0.5061], ["Zr", 0.2139, 0.257, 0.7943], ["O", 0.5346, 0.1198, 0.7868], ["Zr", 0.9044, 0.2239, 0.7383], ["O", 0.3433, 0.7999, 0.489], ["O", 0.4726, 0.4829, 0.5764], ["O", 0.3892, 0.3811, 0.4821], ["O", 0.9217, 0.1799, 0.6695], ["Zr", 0.9767, 0.3377, 0.6389], ["O", 0.2636, 0.2103, 0.5887], ["O", 0.5788, 0.5915, 0.4872], ["O", 0.1328, 0.4357, 0.8013], ["O", 0.8507, 0.4374, 0.9862], ["O", 0.3323, 0.3073, 0.7456], ["O", 0.5156, 0.7976, 0.6534], ["O", 0.2458, 0.8738, 0.8156], ["O", 0.2916, 0.971, 0.6463], ["Zr", 0.853, 0.4381, 0.8496], ["O", 0.2146, 0.233, 0.5074], ["Zr", 0.1199, 0.12, 0.5531], ["O", 0.6719, 0.468, 0.814], ["Hf", 0.1811, 0.4855, 0.8681], ["O", 0.1293, 0.1293, 0.9776], ["O", 0.6435, 0.1422, 0.4748], ["Zr", 0.7109, 0.6567, 0.7892], ["O", 0.17, 0.4315, 0.937], ["O", 0.3161, 0.7549, 0.5902], ["O", 0.0941, 0.8367, 0.8923], ["O", 0.921, 0.6342, 0.7007], ["O", 0.637, 0.5736, 0.6308], ["Hf", 0.0779, 0.5908, 0.5616], ["Zr", 0.8767, 0.3575, 0.5394], ["O", 0.5094, 0.0534, 0.6758], ["Zr", 0.3366, 0.3509, 0.5491], ["O", 0.2881, 0.1368, 0.9125], ["Hf", 0.1131, 0.2211, 0.9147], ["O", 0.9784, 0.2849, 0.9537], ["O", 0.8078, 0.0277, 0.8577], ["O", 0.8861, 0.6054, 0.8044], ["O", 0.9129, 0.0211, 0.732], ["O", 0.0416, 0.7791, 0.5557], ["O", 0.1192, 0.6692, 0.6267], ["O", 0.4736, 0.312, 0.9488], ["Zr", 0.8355, 0.9711, 0.7919], ["O", 0.409, 0.2669, 0.6632], ["Hf", 0.3944, 0.8713, 0.5419], ["O", 0.497, 0.2374, 0.5746], ["Zr", 0.7183, 0.1312, 0.9014], ["O", 0.5082, 0.7667, 0.9364], ["O", 0.7445, 0.2822, 0.863]]}, "definitions": "The barrier for holes is the channel's valence edge less the insulator's, and that for electrons is the insulator's conduction edge less the channel's. By our own rule, the glass's valence edge passes over one filled level for every 20 anions, which in oxides usually puts it 0.2 to 0.7 eV under the highest, and with nitrogen can put it further. Its conduction edge passes over up to as many empty levels that are spread over fewer than ten atoms.", "run_times": ["r²SCAN and HSE06 on the channel's crystal in our DFT code (8 atoms): 15 s on 16 vCPUs (AMD EPYC).", "melt, quench and vibrations of the glass with PET-MAD, 6 runs (99 atoms): 1,718 to 1,877 s each on 4 vCPUs (AMD EPYC).", "r²SCAN relaxation of the glass in our DFT code, 6 runs (99 atoms): 141 to 843 s each on 16 vCPUs (AMD EPYC, Intel Xeon).", "levels of the glass in our DFT code, once with HSE06 and twice with dielectric-dependent PBE0, 6 runs (99 atoms): 269 to 452 s each on 16 vCPUs (AMD EPYC).", "melt and quench of the insulator on the channel with PET-MAD, 10 runs (220 atoms): 642 to 1,605 s each on 16 vCPUs (AMD EPYC, Intel Xeon).", "r²SCAN relaxation of the stack in our DFT code, 10 runs (220 atoms): 181 to 743 s each on 16 vCPUs (AMD EPYC, Intel Xeon)."]}